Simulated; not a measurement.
{"fragment": "CH2", "formula": "CH2", "face": "Ir(211)", "about": "Part of a network of reactions for the thermal atomic layer deposition of Ir on itself. The slab was cut from the crystal at rev-vdW-DF2's lattice (a = 3.859 Å), and is 8.5 Å thick, with its lowest 50% of atoms held. It has (111) terraces three atoms wide, between (100) steps. In rev-vdW-DF2's tests of this slab with Cl, CO and an adatom, a finer k-mesh than the energies' moved an energy of adsorption by up to 0.008 eV (0.4%), a wider cell (where the site was the same) by 0.009 eV (0.5%), and more held layers by 0.02 eV (1.2%), where the percentages are of those energies' mean size.", "method": "Plane-wave PAW DFT. rev-vdW-DF2 made the structures and vibrations, from starts that learned potentials proposed, and r²SCAN+rVV10, optB88-vdW and RPBE are single points on those structures. optB88-vdW is close kin to rev-vdW-DF2, so their agreement shows little, and RPBE has no dispersion, so it binds large fragments too weakly. A star marks what is adsorbed. Each fragment is alone in its cell on a clean face, where a film that grows is crowded and rough. Energies are electronic, with no zero-point energy unless they say so. The slab is Ir72, with its lowest 36 atoms held, in a cell of 1.09 nm² by 25 Å, with a dipole correction. Its k-mesh is 2×2 shifted for structures and 3×3 shifted for energies, which are extrapolated from a Gaussian smearing of 0.2 eV. Each energy had a search for lower electronic states. rev-vdW-DF2's also tested for a magnet, and the other methods have spin only where it found one. Free molecules and solids were relaxed in rev-vdW-DF2 too, in cells and meshes of their own, and each method has one cutoff for them and the slab. Atoms count as bonded within 1.22 times the sum of their covalent radii plus 0.1 Å, and hollows of different stacking aren't told apart. Wavenumbers are with the slab held still, so by the reduced mass the stretch of a bond to one of its atoms is too low, by up to about half where that atom is much the lighter.", "search": "The learned potential PET-MAD relaxed 32 starts, which were made by docking it at random sites. It then tried 16 changes to the lowest. Another learned potential relaxed 96 more starts. DFT relaxed 3 of the proposed structures.", "known_errors": ["Against 9 binding energies of H, O and small molecules on Ru, Rh and Ir, derived from measurements, the mean absolute error was 0.33 eV (29% of the mean size) in rev-vdW-DF2, 0.49 (43%) in r²SCAN+rVV10, 0.33 (29%) in optB88-vdW and 0.29 (25%) in RPBE. In rev-vdW-DF2, all of them were too strong. RPBE's error is mostly that of NH₃ and two alkanes, which it binds too weakly or not at all. In rev-vdW-DF2, 7 differences between them of over 0.2 eV (0.61 on average) were 25% off, and 100% had the right sign. So rev-vdW-DF2 missed our pass mark (0.2 eV and 25%, with differences under 50% off and 85% right in sign). Trends between faces are barely tested. No measured case had a halogen, a precursor or a large ligand, or was on Mo or a compound.", "A random 75 early fragments were searched again, about three times as hard and from another seed. In rev-vdW-DF2 that found a state over 0.1 eV lower (3% of a mean formation energy) in 6 of them, by at most 0.8 eV. The larger ones among them had had about 50 to 65 starts on PET-MAD, where later ones have 112."], "first_starts_that_became_something_else_on_PET-MAD": {"CH* + H*": 5}, "formation_energy_eV": {"reaction": "CH4(g) → CH2* + H2(g)", "rev-vdW-DF2": 0.08, "r²SCAN+rVV10": 0.05, "optB88-vdW": 0.1, "RPBE": 0.44, "range": "0.39 eV, 233% of their mean size (0.05 eV without RPBE)", "signs": "agree"}, "in_rev-vdW-DF2": {"bonded": "C to 2 Ir", "bonds_to_the_slab_Å": {"C1–Ir(s)": [2.06, 2.06]}, "own_bonds_Å": {"C1–H2": 1.1, "C1–H3": 1.1}, "bader_charge_e": -0.22, "bader_charges_e": {"C1": -0.33, "H2": 0.06, "H3": 0.05}, "work_function_eV": {"clean": 5.53, "with_it": 5.38}, "d_band_centre_of_the_bonded_atoms_when_clean_eV": -1.9, "largest_move_of_a_slab_atom_Å": 0.08, "wavenumbers_cm-1": "96 353 574 622 636 801 1299 2924 3008", "poses_and_their_eV_above_it_on_the_structures_mesh": [["C to 2 Ir", 0.0], ["C to 2 Ir", 0.31]], "structure_Å": "C1 0.00 0.00 1.56; H2 0.67 0.82 1.87; H3 -0.45 -0.55 2.41; Ir(s) 0.75 -1.20 0.07; Ir(s) -1.33 0.50 0.07"}, "run_times": ["a search for a fragment's poses with the learned potential PET-MAD (75 atoms): 109 s on 16 vCPUs (Intel Xeon).", "relaxations with a learned potential, and not DFT (75 atoms): 14 s on one shared H100.", "rev-vdW-DF2 relaxation of a slab, 4 runs (72 to 75 atoms): 37 to 443 s each on 16 vCPUs (AMD EPYC, Intel Xeon).", "rev-vdW-DF2 single point on a slab, with a search for lower electronic states, 3 runs (72 to 75 atoms): 23 to 516 s each on 16 vCPUs (AMD EPYC, Intel Xeon).", "r²SCAN+rVV10 single point on a slab, with a search for lower electronic states, 2 runs (72 to 75 atoms): 120 to 178 s each on 16 vCPUs (AMD EPYC).", "optB88-vdW single point on a slab, with a search for lower electronic states, 2 runs (72 to 75 atoms): 48 to 58 s each on 16 vCPUs (AMD EPYC).", "RPBE single point on a slab, with a search for lower electronic states, 2 runs (72 to 75 atoms): 37 to 50 s each on 16 vCPUs (AMD EPYC).", "rev-vdW-DF2 force constants of an adsorbate by finite differences in the DFT code (75 atoms): 786 s on 16 vCPUs (Intel Xeon)."]}